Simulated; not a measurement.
{"series": "Capture at the (-1/-2) level of Sn_Si in silicon, alone and with a neighbouring defect", "what_changes": "the neighbour", "about": "These values are gathered from the members' own records, and the series may have further members that aren't given here. A pair of members is compared in the methods that have both. The methods disagree on it if two put it in opposite orders, each by more than any stated margin, and it's otherwise too close to tell if one is within that margin. Signs are counted likewise. A percentage is null where the mean size is within the margin. Agreement between methods doesn't show that they're right.", "quantities": [{"quantity": "the level above the valence band, in eV", "methods_and_checks": ["DFT, in supercells of 120 to 224 sites, with the screened hybrid HSE06, r²SCAN with 1/ε∞ of exact exchange (DD-r²SCAN), the middle-range hybrid HISS and plain r²SCAN. Each has its own band edges and its own curves, along the line between the two charges' minima. A small v is a vacancy. HSE06's levels passed their lab check, missing 55 measured ones, mostly in Si, Ge and GaN, by 0.13 eV on average (10% of the gap), while HISS's and r²SCAN's failed it. HSE06's differences within a host missed by 0.14 eV, nearly their own mean size, its only three in oxides were about 0.4 eV too shallow, and no gate oxide or silicon nitride was checked."], "members": [{"member": "Sn_Si–v_Si", "note": "Its own record has further notes. In Sn_Si–v_Si(-1), Sn has left its site. In Sn_Si–v_Si(-2), Sn has left its site.", "HSE06": 0.94, "DD-r²SCAN": 0.95, "HISS": 1.14, "r²SCAN": 0.77}, {"member": "Sn_Si–Zn_Si", "HSE06": 0.94, "DD-r²SCAN": 0.92, "HISS": 1.12, "r²SCAN": 0.73}], "agreement": {"margin": 0.03, "all methods": {"on_each_member's_sign": {"agree": 2, "disagree": 0}, "on_each_pair's_order": {"agree": 0, "disagree": 0, "too_close_to_tell": 1}}, "DD-r²SCAN against HSE06": {"on_each_member's_sign": {"agree": 2, "disagree": 0}, "on_each_pair's_order": {"agree": 0, "disagree": 0, "too_close_to_tell": 1}, "mean_difference": -0.005, "mean_absolute_difference_as_percent_of_the_mean_size": 1.6, "mean_absolute_difference_in_changes_between_members_as_percent_of_their_mean_size": null}, "HISS against HSE06": {"on_each_member's_sign": {"agree": 2, "disagree": 0}, "on_each_pair's_order": {"agree": 0, "disagree": 0, "too_close_to_tell": 1}, "mean_difference": 0.19, "mean_absolute_difference_as_percent_of_the_mean_size": 20.2, "mean_absolute_difference_in_changes_between_members_as_percent_of_their_mean_size": null}, "r²SCAN against HSE06": {"on_each_member's_sign": {"agree": 2, "disagree": 0}, "on_each_pair's_order": {"agree": 0, "disagree": 0, "too_close_to_tell": 1}, "mean_difference": -0.19, "mean_absolute_difference_as_percent_of_the_mean_size": 20.2, "mean_absolute_difference_in_changes_between_members_as_percent_of_their_mean_size": null}}}, {"quantity": "the mean of the two charges' relaxation energies, in eV", "methods_and_checks": ["DFT, in supercells of 120 to 224 sites, with the screened hybrid HSE06, r²SCAN with 1/ε∞ of exact exchange (DD-r²SCAN), the middle-range hybrid HISS and plain r²SCAN. Each has its own band edges and its own curves, along the line between the two charges' minima. A small v is a vacancy. These missed their lab check: 20 in HSE06, mostly in GaN, were too large by 0.17 eV on average (53% of their mean), as an offset and not a factor, though changes within a host were good to 28%."], "members": [{"member": "Sn_Si–v_Si", "note": "Its own record has further notes. In Sn_Si–v_Si(-1), Sn has left its site. In Sn_Si–v_Si(-2), Sn has left its site.", "HSE06": 0.05, "DD-r²SCAN": 0.05, "HISS": 0.06, "r²SCAN": 0.03}, {"member": "Sn_Si–Zn_Si", "HSE06": 0.14, "DD-r²SCAN": 0.13, "HISS": 0.16, "r²SCAN": 0.11}], "agreement": {"margin": 0.03, "all methods": {"on_each_member's_sign": {"agree": 1, "disagree": 0, "too_close_to_tell": 1}, "on_each_pair's_order": {"agree": 1, "disagree": 0}}, "DD-r²SCAN against HSE06": {"on_each_member's_sign": {"agree": 2, "disagree": 0}, "on_each_pair's_order": {"agree": 1, "disagree": 0}, "mean_difference": -0.005, "mean_absolute_difference_as_percent_of_the_mean_size": 5.3, "mean_absolute_difference_in_changes_between_members_as_percent_of_their_mean_size": 11.1}, "HISS against HSE06": {"on_each_member's_sign": {"agree": 2, "disagree": 0}, "on_each_pair's_order": {"agree": 1, "disagree": 0}, "mean_difference": 0.015, "mean_absolute_difference_as_percent_of_the_mean_size": 15.8, "mean_absolute_difference_in_changes_between_members_as_percent_of_their_mean_size": 11.1}, "r²SCAN against HSE06": {"on_each_member's_sign": {"agree": 1, "disagree": 0, "too_close_to_tell": 1}, "on_each_pair's_order": {"agree": 1, "disagree": 0}, "mean_difference": -0.025, "mean_absolute_difference_as_percent_of_the_mean_size": 26.3, "mean_absolute_difference_in_changes_between_members_as_percent_of_their_mean_size": 11.1}}}, {"quantity": "the classical barrier to capturing an electron, in eV, where the level is in the gap and the curves give one under 2.5", "methods_and_checks": ["DFT, in supercells of 120 to 224 sites, with the screened hybrid HSE06, r²SCAN with 1/ε∞ of exact exchange (DD-r²SCAN), the middle-range hybrid HISS and plain r²SCAN. Each has its own band edges and its own curves, along the line between the two charges' minima. A small v is a vacancy. These missed their lab check: half of 16 in HSE06 were 0.12 to 2.3 eV where the measured activation energy is under 0.09, so a high one doesn't show that the real capture is slow."], "members": [{"member": "Sn_Si–v_Si", "note": "Its own record has further notes. In Sn_Si–v_Si(-1), Sn has left its site. In Sn_Si–v_Si(-2), Sn has left its site.", "r²SCAN": 0.01}, {"member": "Sn_Si–Zn_Si", "HSE06": 0.01, "DD-r²SCAN": 0.01, "HISS": 0.03, "r²SCAN": 0.01}]}]}